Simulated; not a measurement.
{"formula": "In3AsO7", "space_group": "C222_1", "property": "spin–orbit splittings at the band edges", "method": {"name": "r²SCAN with spin–orbit coupling", "program": "dft", "known_error": "In our tests on 11 semiconductors with no atom heavier than tellurium, r²SCAN's split-off energies were typically 5% under the measured ones (in Carrier and Wei, arXiv:cond-mat/0403409), while its gaps are usually too narrow, and its spin splittings have had only one test against measurement (Sakano et al., arXiv:1205.3005)."}, "notes": ["The bands, and so the gap, were made self-consistent with spin–orbit coupling, with no atom moved.", "Coordinates of k are in the reciprocal axes of the conventional cell.", "The remaining notes are on the crystal's structure and ground state.", "The gap of an oxide of Zn, Cd, In or tetravalent Sn in r²SCAN is often half the real one."], "values": {"r²SCAN_gap_without_the_coupling_eV": 1.53, "r²SCAN_gap_with_the_coupling_eV": 1.53, "valence_top_at": "near k = (0, 1, 0.02)", "conduction_bottom_at": "Γ", "valence_spin_splitting_meV": 0, "valence_spin_splitting_coefficient_α_eV_Å": "under 0.05", "conduction_spin_splitting_meV": 0, "conduction_spin_splitting_coefficient_α_eV_Å": "under 0.05"}, "structure": {"cell": {"a": 7.125, "b": 9.996, "c": 7.019}, "sites": [["In", "4a", 0.0196, 0, 0], ["In", "8c", 0.2379, 0.2652, 0.7522], ["As", "4a", 0.5015, 0, 0], ["O", "4b", 0, 0.1286, 0.25], ["O", "4b", 0, 0.5493, 0.25], ["O", "4b", 0, 0.86, 0.25], ["O", "8c", 0.1825, 0.3738, 0.0256], ["O", "8c", 0.1903, 0.3768, 0.4775]], "relaxed_in": "r²SCAN", "starting_structure": "a calculated one from the Alexandria database"}, "ground_state": {"method": "r²SCAN", "program": "dft", "energy_above_hull_meV_per_atom": 25, "magnetic_order": "none"}, "notes_on_the_results": {"notes": ["Without the coupling, neither edge is a threefold level that lies clear of the other bands, so no split-off energy is given.", "Spins at the valence edge: the band's two branches lie within 1 meV of each other. Near the zone-boundary point k = (0, 1, 0) they have no splitting that is linear in k, or one with a coefficient under 0.05 eV Å.", "Spins at the conduction edge: the band's two branches lie within 1 meV of each other. Near Γ they have no splitting that is linear in k, or one with a coefficient under 0.05 eV Å."]}, "run_times": {"this_property": ["r²SCAN+SOC single point with band energies (22 atoms, 48 k-points, with a search for the band edges over many further k-points): 79 s on 16 vCPUs (AMD EPYC)."]}}